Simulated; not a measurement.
{"formula": "Ba3PtIn2", "space_group": "C2/c", "property": "electric field gradients and quadrupole couplings", "method": {"name": "r²SCAN", "program": "dft", "known_error": "These runs use's own PAW data, which differ from the ground state's."}, "notes": ["The gradients are for atoms at rest. Vzz is the tensor's principal value of largest size. A coupling is the size of eQVzz/h, for the isotope's tabulated quadrupole moment Q (Stone, IAEA, INDC(NDS)-0833, 2021). A site's number counts its element's sites in the structure's order.", "Spin–orbit coupling is left out, which can move the gradients at and beside Pt and In. In our tests it moved some heavy elements' by next to nothing, and Bi's in Bi₂Se₃ by over half.", "We haven't compared a gradient at Pt with measurement, so the known error doesn't cover it."], "caution": "Some of these results are doubtful; see the notes after them.", "structure": {"cell": {"a": 11.209, "b": 11.531, "c": 7.307, "beta": 108.07}, "sites": [["Ba", "4e", 0, 0.0797, 0.25], ["Ba", "8f", 0.1587, 0.3839, 0.0554], ["Pt", "4e", 0, 0.8019, 0.25], ["In", "8f", 0.1619, 0.3012, 0.5799]], "relaxed_in": "r²SCAN", "starting_structure": "a calculated one from the Alexandria database"}, "values": {"sites": {"Ba1": {"Vzz_1e21_V_per_m2": 4.23, "asymmetry": 0.92, "isotope": "137Ba", "quadrupole_coupling_size_MHz": 24.1, "highest_NQR_line_MHz": 13.7}, "Ba2": {"Vzz_1e21_V_per_m2": -7.0, "asymmetry": 0.47, "isotope": "137Ba", "quadrupole_coupling_size_MHz": 40.0, "highest_NQR_line_MHz": 20.7}, "Pt": {"Vzz_1e21_V_per_m2": -37.1, "asymmetry": 0.24, "Vzz_axis": "at 25° to its shortest bond (to In)"}, "In": {"Vzz_1e21_V_per_m2": -9.91, "asymmetry": 0.31, "isotope": "115In", "quadrupole_coupling_size_MHz": 185, "highest_NQR_line_MHz": 30.6}}}, "ground_state": {"method": "r²SCAN", "program": "dft", "energy_above_hull_meV_per_atom": 65, "magnetic_order": "none"}, "notes_on_the_results": {"notes": ["By Löwdin's projections in the DFT code, Pt's d orbitals hold 9.16 electrons, and dxy + dx²−y² − (dxz + dyz)/2 − dz² is +0.09, with z along the axis of Vzz. These counts move charge from anions to cations, so they compare only between sites with like neighbours, and to about 0.03 electron. A positive imbalance makes Vzz more positive, but uneven p orbitals, which aren't counted, often outweigh it.", "The gradient at Pt is what is left of large parts that cancel.", "At Ba1, Ba2 and In, a coarser mesh of k-points may change the gradient by up to a quarter, or by 0.04 × 10²¹ V/m² where it is small.", "Where the asymmetry is near 1, Vzz's sign and axis say little."]}, "run_times": {"this_property": ["r²SCAN single point with electric field gradients (12 atoms, 432 k-points): 3.9 min on 4 vCPUs (Intel Xeon).", "r²SCAN single point with electric field gradients on a coarser k-mesh as a check (12 atoms, 245 k-points): 95 s on 4 vCPUs (Intel Xeon).", "r²SCAN single point (12 atoms, 245 k-points): 23 s on 16 vCPUs (AMD EPYC).", "Together these used 28 vCPU-minutes."]}}